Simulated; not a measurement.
{"formula": "Sc5Ir2Au2", "space_group": "Cmce", "property": "orbital make-up of the electronic states", "method": {"name": "r²SCAN, with Löwdin's projections of the states", "program": "our DFT code", "known_error": "In our tests on 61 crystals, our DFT code and VASP agreed within 0.05 eV on a centre and 1 point on a share nine times in ten, but another choice of orbitals often changes a share by 10 to 60% of itself, and typically moves a centre by 0.1 eV, or by 0.3 for an early metal's d and 0.7 for a metal's p."}, "notes": ["Our DFT code projects the states on free atoms' orbitals, made orthogonal by Löwdin's method, and our own script averages over energy, so counts and shares are approximate.", "A shell's centre is the mean energy of the middle 80% of its filled states, over all its element's atoms, and its marks are the means around their 10% and 90% points. Its count includes its share of the bonds, so a formally empty shell has one too.", "Energies are from the Fermi level, and states are counted down to −12 eV, or −17 for Sc 3d. A shell may have gaps between its marks, so its centre is a mean and needn't be a level. Weight in a distant band can pull a mark far out, and the centre too.", "Densities of states are of both spins, and are converged to about 5%, except beside narrow peaks and in dips. Those at the Fermi level are averaged over about 0.1 eV, so beside a steep edge they take in its tail.", "The rest of the states lies in shells that aren't named, such as most elements' outer s, or in no orbital, as between the atoms. Most metals' empty p shells aren't projected on, so their neighbours' counts and shares take in part of that weight.", "The d shell of Sc is wide enough to take in part of the neighbours' states, so its weight in the filled states and at the Fermi level can be too high.", "These states are calculated without spin–orbit coupling, which would split Au 5d and Ir 5d."], "values": {"filled_shells": {"Sc 3d": {"electrons_per_atom": 1.8, "centre_eV": -2.35, "lower_mark_eV": -5.1, "upper_mark_eV": -0.2}, "Ir 5d": {"electrons_per_atom": 8.2, "centre_eV": -2.99, "lower_mark_eV": -4.3, "upper_mark_eV": -1.6}, "Au 5d": {"electrons_per_atom": 9.6, "centre_eV": -5.14, "lower_mark_eV": -5.6, "upper_mark_eV": -4.4}}, "states_at_the_fermi_level_per_eV_per_atom": 0.67, "mean_states_per_eV_per_atom_in_ranges_from_the_fermi_level": {"−1.5 to 0 eV": 0.52, "−0.3 to 0 eV": 0.68, "0 to 0.3 eV": 0.73, "0 to 1.5 eV": 0.94}, "shares_at_the_fermi_level_percent": {"Sc 3d": 65, "Ir 5d": 7, "Au 5d": 2, "the rest": 26}, "states_at_the_fermi_level_per_eV_per_atom_of_its_element": {"Sc 3d": 0.79, "Ir 5d": 0.2, "Au 5d": 0.065}}, "structure": {"cell": {"a": 14.685, "b": 6.872, "c": 7.066}, "sites": [["Sc", "4a", 0, 0, 0], ["Sc", "16g", 0.1305, 0.176, 0.3246], ["Ir", "8f", 0, 0.1309, 0.6351], ["Au", "8d", 0.2122, 0, 0]], "relaxed_in": "r²SCAN", "starting_structure": "a calculated one from the Alexandria database"}, "ground_state": {"method": "r²SCAN", "program": "our DFT code", "energy_above_hull_meV_per_atom": 68, "magnetic_order": "none"}, "notes_on_the_results": {"notes": ["Within 1.5 eV of the Fermi level the density of states, per eV and atom and averaged over about 0.1 eV, is highest (1.31) at +0.90 eV. Within 1.5 eV of the Fermi level it is lowest (0.41) at −0.60 eV."]}, "run_times": {"this_property": ["Our DFT code, r²SCAN single point with density of states (18 atoms, 180 k-points, 1,210-point k-mesh for the density of states): 1.9 min on 16 vCPUs (Intel Xeon)."]}}